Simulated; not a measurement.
{"formula": "CuInO2", "space_group": "R-3m", "property": "the optical frequencies, with the atoms that move in each", "method": {"name": "lattice dynamics at Γ, starting from the crystal as relaxed in B3LYP", "program": "our DFT code", "run_in": "B3LYP", "as_run": ["Our DFT code calculated the vibrations at Γ by perturbation theory in B3LYP, for the relaxed crystal."], "in_general": "The harmonic frequencies at the zone centre of the primitive cell are calculated in the ground state's own method and magnetic order, for a metal or an insulator. They leave out the longitudinal shift, anharmonicity and the rest of the zone, so they can't show that a crystal is stable. Against 15 or more crystals' measurements, r²SCAN's and HSE06's highest frequency was typically 2 or 3% off, more if soft. Our DFT code gives the force constants, or VASP the forces on displaced atoms, from which our own scripts take them. The scripts impose the crystal's symmetry and the acoustic sum rule, and find the modes."}, "notes": ["Our DFT code calculated the vibrations at Γ by perturbation theory in B3LYP, for the relaxed crystal."], "values": {"lowest_optical_vibration_at_Γ_in_cm⁻¹": 126, "highest_vibration_at_Γ_without_the_longitudinal_shift_in_cm⁻¹": 655}, "structure": {"cell": {"a": 3.352, "c": 17.454}, "sites": [["Cu", "3a", 0, 0, 0], ["In", "3b", 0, 0, 0.5], ["O", "6c", 0, 0, 0.1061]], "relaxed_in": "B3LYP", "starting_structure": "a measured one from the Crystallography Open Database"}, "notes_on_the_results": {"notes": ["Optical vibrations at Γ in cm⁻¹, each with the element that has the largest share of its kinetic energy: 126 (×2, 67% Cu), 268 (49% Cu), 331 (×2, 100% O), 357 (×2, 84% O), 591 (77% O), 655 (100% O). In a polar crystal these are the transverse frequencies.", "Each element's frequency in cm⁻¹, if one of its atoms moved in every primitive cell, all in step, with the other atoms held, as a root mean square over sites and directions: Cu 213, In 165 and O 436. That leaves out the forces between an atom and its own copies, the nearest 3.4 Å away, so an atom that moved alone could be far faster. The root mean square of all the frequencies at Γ, with the three acoustic ones as zero, is 336 cm⁻¹."]}, "run_times": {"this_calculation": ["Our DFT code, B3LYP DFPT Γ-point phonons with their ground state (4 atoms, 400 k-points): 2.8 min on 16 vCPUs (AMD EPYC)."]}}